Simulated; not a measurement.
{"formula": "Sr2CaGeN", "space_group": "P4/mmm", "property": "plasma frequency and Fermi velocity", "method": {"name": "r²SCAN+rVV10", "program": "The DFT code and BoltzTraP2 26.3.1", "known_error": "In our tests on 28 metals, its plasma frequencies missed the measured ones by 13% in the median and were mostly too high, most of all in the magnets Fe and FeSn, at 1.7 and 2.6 times the measured."}, "notes": ["BoltzTraP2 interpolated the bands from 165 irreducible k-points. The sums over the Fermi surface are at 300 K, without spin–orbit coupling. The plasma frequency is Drude's, unscreened. All electrons are taken to have one mean free path λ, which isn't calculated. Correlations that make electrons heavier are left out.", "These are the figures of the magnetic order that is given, and can change much with that order."], "caution": "The crystal's structure or ground state is in some doubt; see the notes after the results.", "values": {"plasma_frequency_eV": 2.59, "rms_fermi_velocity_1e5_m_per_s": 3.27, "resistivity_times_mean_free_path_1e-16_ohm_m2": 25.8, "lowest_plasma_frequency_eV": 2.12, "highest_plasma_frequency_eV": 3.34, "resistivity_times_mean_free_path_along_best_axis_1e-16_ohm_m2": 14.5, "resistivity_times_mean_free_path_along_worst_axis_1e-16_ohm_m2": 42.4, "spin_polarisation_of_current_percent": -3}, "structure": {"cell": {"a": 5.172, "c": 4.724}, "sites": [["Sr", "2e", 0, 0.5, 0.5], ["Ca", "1a", 0, 0, 0], ["Ge", "1c", 0.5, 0.5, 0], ["N", "1b", 0, 0, 0.5]], "relaxed_in": "r²SCAN+rVV10", "starting_structure": "a calculated one from the Alexandria database"}, "ground_state": {"method": "r²SCAN+rVV10", "program": "dft", "energy_above_hull_meV_per_atom": 64, "magnetic_order": "ferromagnetic", "kind_of_order_is_decided_in_this_method": false}, "notes_on_the_results": {"notes": ["The plasma frequency is 2.12 eV in the ab plane and 3.34 along c, with a root mean square of 2.59.", "The resistivity times λ is 42.4 × 10⁻¹⁶ Ω m² in the ab plane and 14.5 along c, with a harmonic mean of 25.8.", "The mean plasma frequency is 1.81 eV for the majority spin and 1.86 eV for the minority spin, which add in squares. In these sums the two spins have 0.30 and 0.31 states per eV and atom, with root-mean-square velocities of 3.26 and 3.27 × 10⁵ m/s. With one relaxation time, the current's spin polarisation is 3%, in favour of the minority spin.", "The remaining notes are on the crystal's structure and ground state.", "The magnetic order is undecided, since a rougher run with opposed spins, which are slight within the atomic spheres, ended near or below parallel spins and wasn't followed up. DFT often gives a metal weak moments that the real one lacks, so this one's may not be real."]}, "run_times": {"this_property": ["r²SCAN+rVV10 single point with band energies, 3 runs (5 atoms, 686 k-points, spin-polarised): from 10 s (bands at 70 k-points) to 15 s (bands at 165 k-points) on 16 vCPUs (AMD EPYC), summing to 38 s.", "BoltzTraP2, band interpolation and Boltzmann transport, 2 runs (5 atoms, 12 bands): 5 s (70 irreducible k-points) and 8 s (165 irreducible k-points) on 4 vCPUs (AMD EPYC).", "Together these used 11 vCPU-minutes."]}}